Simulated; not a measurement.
{"formula": "SrPd12", "space_group": "I4/mmm", "property": "optical response and colour of a metal", "method": {"name": "r²SCAN", "program": "dft", "known_error": "In our tests on 21 metals, its reflectance near 633 nm missed the measured one by 4 percentage points in the median, but by 19 to 28 in copper, TiN and AuAl₂, and in an earlier test by 38 in VN."}, "notes": ["The spectrum is that of independent particles, without local fields or spin–orbit coupling. The free electrons' damping isn't calculated, but taken as 0.1 eV. The transitions between bands are smeared by 0.1 eV, and their lifetimes, which would smooth peaks and dips, are left out.", "A reflectance is a flat surface's at normal incidence, and the colour is that of its mirror reflection in daylight. They and ε are means over polarisations. The film is free-standing and has that mean ε, and the sunlight is AM1.5G. The sphere is far smaller than the wavelength, and a value for a range is a mean over photon energy.", "The lowest plasmon is taken as the first energy at which ε₁ rises through zero with an ε₂ under 2, or under 5 if that zero is sharp. The strongest peak of energy loss can lie far higher."], "caution": "The crystal's structure or ground state is in some doubt; see the notes after the results.", "structure": {"cell": {"a": 9.097, "c": 5.232}, "sites": [["Sr", "2a", 0, 0, 0], ["Pd", "8f", 0.25, 0.25, 0.25], ["Pd", "8i", 0.3544, 0, 0], ["Pd", "8j", 0.2769, 0.5, 0]], "relaxed_in": "r²SCAN", "starting_structure": "a calculated one from the Alexandria database"}, "values": {"unscreened_plasma_energy_of_free_electrons_eV": 3.36, "least_unscreened_plasma_energy_over_polarisations_eV": 3.06, "polarisation_of_plasmon_and_onset": "along c", "lowest_plasmon_eV": 7.91, "interband_onset_eV": null, "reflectance_percent": {"450 nm": 58, "550 nm": 61, "633 nm": 62, "650 nm": 63}, "permittivity_at_633_nm": {"ε1": -7.9, "ε2": 19}, "interband_ε2": {"0.5 eV": 116, "0.75 eV": 57, "1 eV": 35, "1.25 eV": 33, "1.5 eV": 26, "2 eV": 19, "3 eV": 11, "5 eV": 5.3}, "plasmonic_quality_−ε1/ε2_at_633_nm": 0.42, "colour_CIELAB": {"L*": 82, "a*": -1, "b*": 2, "C*": 2}, "sunlight_absorbed_by_an_opaque_piece_percent": 33, "daylight_through_a_10_nm_film_percent": 23, "width_of_hyperbolic_range_eV": 0.0, "absorption_of_a_small_sphere_in_water_um2_per_um3": {"400 to 700 nm": 17, "700 to 1350 nm": 4.5}, "mean_interband_ε2_from_800_to_2500_nm": 47}, "ground_state": {"method": "r²SCAN", "program": "dft", "energy_above_hull_meV_per_atom": 42, "magnetic_order": "none", "kind_of_order_is_decided_in_this_method": false}, "notes_on_the_results": {"notes": ["The free electrons' plasma energy is 3.36 eV (3.1 across c and 3.9 along c). The plasmon is given for light polarised along c, where the crystal conducts best. With the transitions between bands, the lowest plasmon lies at 7.91 eV, where that polarisation's ε₁ rises through zero and ε₂, with the free electrons' part, is 1.5. By axis, the lowest plasmons are: 7.80 eV across c and 7.91 eV along c.", "For light polarised along c, the ε₂ of the transitions between bands is already over 1 at 0.3 eV, the lowest energy that is looked at, so no onset is given. A clear window, in which it stays under 1 just above the plasmon, is looked for only where the plasmon lies under 5 eV.", "The absorption of a small sphere of it in water has no strong, clear peak between 0.5 and 5 eV, but rises to 101 μm² per μm³ by 5 eV. The sphere's plasmon needs ε₁ near −3.5 and a small ε₂.", "From 7.80 eV to 7.90 eV, ε₁ is negative for one polarisation and positive for another. But to count as hyperbolic it has to be larger in size than ε₂ in both, and no such range is 0.05 eV wide. Within that stretch it comes nearest at 7.85 eV, where ε is 0.05 + 1.4i across c and −0.05 + 1.5i along c.", "The remaining notes are on the crystal's structure and ground state.", "The magnetic order is undecided, since the lowest states are too close to rank with confidence."]}, "run_times": {"this_property": ["r²SCAN single point with independent-particle optics (13 atoms, 320 k-points, 80-point k-mesh for the optics, 245 bands, k·p interpolation between the k-points): 3.2 min on 4 vCPUs (Intel Xeon)."]}}